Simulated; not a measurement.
{"material": "amorphous SiO₂/largely crystalline HfO₂ with an oxide layer of 75% La and 25% P", "family": "dipole layers between amorphous silica and largely crystalline hafnia", "design": {"dopant": "La", "codopant": "P", "share": 25}, "added_cations_1e14_per_cm2": {"La": 5.44, "P": 1.81}, "method": "Learned potentials made this structure. NEP89 quenched the two films, and PET-MAD relaxed them, and then, with every mass set to 25 u, melted the middle of the stack at 5000 K, held it at 3200 K for 4.5 ps, cooled it to 1400 K in 9 ps and then to 100 K, and relaxed it. r²SCAN at 500 eV (PAW, Γ point, dipole correction) then relaxed it for up to 12 steps, towards 0.12 eV/Å. Atoms tagged 0 stayed where the potentials put them, and those tagged 2 moved as one body. The undoped stacks' and crystalline oxides' values were calculated beforehand in the DFT code, with the same PAW files. A threshold shift is the vacuum step of a blank, which is the same stack with a layer of HfO₂, less this stack's. In trials with P alone, no chain of bonds joined the silica to the hafnia in 3 of 16 cells. The shift of such a cell is that of two separate faces with the oxide between them, and not of a bonded gate stack.", "check_against_measurements": "This method missed its check: for six elements, differences between mean shifts were 0.32 V off, where 0.25 was allowed and predicting no change gives 0.44. That supports a large change's direction, and not its size. The other quantities are unchecked. No measured shift was compared for P.", "limits": "There is no silicon channel, gate metal or fixed charge, and the layer was put at the interface by hand. The potentials have no explicit long-range electrostatics. PET-MAD's energies favour large dipoles more than r²SCAN's do, so it probably exaggerates differences between layers. The slab's free faces can set its gap. The melt's height is fixed by an assumed volume for each oxide, which the added thickness mostly repeats.", "note": "This is one small glass. Its step scatters from glass to glass by 0.6 to 1.2 V, depending on the layer, so only the mean of many is a prediction. A state's shares are as the DFT code divides it among the atoms, and another division would give other shares.", "zero_of_the_shifts": "The blank only adds HfO₂ to HfO₂, which should shift nothing, yet its vacuum step lies 0.26 ± 0.05 V from that of the stack with no layer, for an unknown cause. So the zero of these shifts is unsure by about that much, and those from the blank were mostly more negative than the measured ones.", "threshold_shift_of_all_cells_V": {"mean": -0.515, "standard_error": 0.074, "cells": 128, "mean_from_the_stack_with_no_layer": -0.25}, "r2SCAN": {"vacuum_step_hafnia_less_silica_eV": 0.119, "slab_gap_eV": 3.421, "highest_filled_state_shares": {"Si": 0.0, "O": 0.94, "Hf": 0.06, "La": 0.0, "P": 0.0}, "lowest_empty_state_shares": {"Si": 0.01, "O": 0.14, "Hf": 0.01, "La": 0.84, "P": 0.0}, "threshold_shift_V": -1.279, "largest_force_left_eV_per_angstrom": 0.098, "dopants": {"La": {"effective_coordination_number": 5.08, "oxygen_bond_angstrom": 2.393, "share_of_its_oxygens_on_Si": 0.25, "share_of_its_oxygens_on_Hf": 0.68}, "P": {"effective_coordination_number": 3.96, "oxygen_bond_angstrom": 1.544, "share_of_its_oxygens_on_Si": 0.38, "share_of_its_oxygens_on_Hf": 0.38}}, "Si_O_Si_bridges": 45, "oxygens_on_one_Si": 7, "O_O_bonds": 0}, "structure_from_the_learned_potentials": {"cell_angstrom": [10.5, 10.5, 30.0], "elements": "Si Si O O Si O Si O Si Si O O O O O O Si O O Si O O Si O O O O O Si O O O O Si O O Si Si O O Si O Si Si O O Si Si O O O O O O Si O O O O O O O Si O O Si O Si Si O O Si O O O O O O Hf O Hf O O O Hf O O O O O O O Hf O O Hf O O O Hf O Hf Hf Hf Hf O Hf O Hf Hf O Hf O O O O O Hf O O Hf Hf O O Hf Hf O O O O O O O O O Hf Hf O O O Hf O Hf Hf O O La O O P La O La O O La O O O La La P O O O O", "tags": "0101000011100001110111100100111111100110000111000101011000111001111011102221111221112111112212221111212212212112212121122121211112111222112111121111111111111111111111", "positions_angstrom": [[4.026, 0.804, 6.112], [7.861, 3.576, 11.936], [7.85, 9.579, 5.266], [8.097, 6.257, 9.822], [6.425, 9.243, 6.024], [7.815, 1.216, 8.48], [9.622, 6.257, 5.941], [5.628, 2.714, 8.759], [5.126, 8.065, 11.098], [2.873, 2.641, 10.75], [10.156, 6.178, 11.47], [0.784, 2.546, 5.421], [5.471, 4.987, 5.472], [0.204, 5.222, 5.241], [9.85, 6.064, 7.56], [5.843, 7.585, 9.72], [6.891, 2.067, 9.569], [1.86, 9.8, 9.308], [6.724, 6.075, 7.533], [6.628, 6.292, 9.128], [10.435, 4.065, 9.52], [3.551, 3.938, 10.093], [10.495, 3.175, 10.853], [9.876, 7.841, 5.594], [8.093, 5.905, 5.432], [2.182, 0.033, 11.928], [2.8, 4.302, 5.36], [1.184, 4.244, 7.434], [8.557, 6.336, 11.381], [6.249, 1.226, 10.838], [1.288, 6.303, 9.375], [2.304, 1.818, 9.48], [6.206, 3.346, 12.398], [4.745, 4.045, 9.025], [5.744, 5.088, 9.698], [3.598, 0.368, 7.645], [8.024, 10.09, 8.389], [1.073, 6.718, 10.939], [4.806, 6.846, 12.167], [4.524, 2.376, 5.956], [1.084, 0.961, 5.724], [5.212, 10.276, 5.64], [9.383, 9.387, 5.836], [7.767, 9.219, 11.424], [9.992, 1.55, 10.991], [3.937, 2.056, 11.805], [1.238, 4.073, 5.822], [2.177, 0.593, 8.434], [4.113, 4.438, 7.613], [5.551, 1.059, 13.611], [6.049, 7.687, 5.625], [2.186, 6.02, 11.877], [2.629, 0.649, 5.244], [8.146, 9.482, 9.879], [5.52, 1.841, 12.215], [6.734, 9.429, 7.626], [9.28, 9.691, 7.441], [1.032, 0.646, 7.312], [7.806, 3.201, 10.313], [1.512, 3.144, 11.536], [3.714, 8.725, 10.757], [10.432, 10.447, 5.143], [4.257, 4.004, 6.056], [6.167, 9.174, 11.72], [9.615, 3.798, 12.043], [2.233, 9.411, 10.823], [10.397, 1.225, 13.518], [0.467, 5.274, 8.454], [3.36, 6.518, 12.944], [8.25, 7.791, 11.969], [1.105, 8.29, 11.158], [6.55, 6.152, 5.939], [5.419, 9.782, 24.045], [7.885, 8.363, 22.703], [2.87, 9.906, 24.158], [9.346, 9.785, 19.929], [0.999, 1.25, 18.086], [0.055, 1.049, 22.112], [5.806, 1.26, 15.714], [10.393, 9.933, 24.202], [9.721, 1.359, 23.849], [0.596, 4.038, 18.166], [0.121, 8.211, 22.104], [6.581, 10.252, 20.429], [9.488, 4.696, 23.716], [6.823, 8.309, 18.548], [7.823, 1.648, 15.839], [9.482, 7.377, 18.55], [6.018, 3.016, 19.782], [0.168, 4.788, 22.106], [2.981, 6.563, 24.086], [7.909, 4.511, 22.532], [4.787, 1.402, 20.086], [0.485, 3.022, 23.995], [8.354, 6.389, 24.176], [6.641, 9.967, 22.476], [0.822, 2.862, 20.54], [3.378, 4.574, 18.286], [5.343, 4.95, 22.052], [2.184, 3.009, 17.67], [5.449, 1.307, 22.24], [5.219, 8.332, 19.886], [4.124, 8.245, 23.597], [1.814, 3.018, 22.47], [7.724, 10.181, 18.655], [2.637, 8.272, 22.183], [1.526, 9.969, 22.552], [8.39, 5.249, 16.896], [4.176, 1.059, 23.849], [0.274, 8.298, 19.881], [1.052, 6.446, 20.362], [9.546, 8.038, 23.754], [0.294, 6.448, 24.058], [5.306, 8.355, 21.949], [2.715, 4.81, 22.242], [7.026, 6.799, 20.678], [5.702, 1.749, 24.857], [0.036, 1.054, 19.886], [6.052, 5.321, 18.384], [8.572, 2.968, 24.558], [6.85, 6.337, 22.659], [0.097, 4.682, 19.938], [7.96, 0.879, 23.128], [4.195, 8.152, 18.003], [4.244, 4.946, 23.751], [7.74, 6.433, 18.891], [0.837, 9.632, 15.635], [4.079, 9.994, 19.914], [4.306, 6.514, 19.932], [3.4, 3.023, 23.92], [1.199, 8.471, 18.113], [3.633, 2.935, 20.786], [8.844, 1.535, 18.809], [5.473, 6.775, 24.033], [2.654, 1.154, 22.328], [1.608, 6.473, 22.488], [4.67, 4.506, 20.184], [8.978, 9.721, 17.058], [5.932, 4.302, 24.537], [1.347, 10.009, 20.408], [10.29, 8.252, 16.675], [4.055, 0.199, 15.807], [4.383, 6.227, 17.677], [6.762, 2.816, 23.618], [5.509, 3.158, 15.928], [8.841, 7.185, 15.426], [2.935, 10.06, 17.836], [6.23, 0.823, 17.819], [1.67, 2.847, 15.71], [9.366, 5.777, 15.812], [9.984, 1.156, 16.089], [7.7, 5.236, 12.236], [5.828, 4.933, 14.467], [8.682, 4.756, 19.588], [2.881, 7.813, 13.732], [7.37, 3.178, 17.919], [3.498, 5.127, 13.782], [8.163, 2.053, 12.71], [9.463, 4.71, 14.709], [2.635, 10.028, 14.115], [1.187, 4.187, 13.992], [9.38, 1.15, 12.412], [0.324, 6.138, 16.245], [3.621, 1.762, 18.422], [8.738, 10.245, 12.282], [4.987, 6.302, 15.849]]}, "structure_after_r2SCAN": {"cell_angstrom": [10.5, 10.5, 30.0], "elements": "Si Si O O Si O Si O Si Si O O O O O O Si O O Si O O Si O O O O O Si O O O O Si O O Si Si O O Si O Si Si O O Si Si O O O O O O Si O O O O O O O Si O O Si O Si Si O O Si O O O O O O Hf O Hf O O O Hf O O O O O O O Hf O O Hf O O O Hf O Hf Hf Hf Hf O Hf O Hf Hf O Hf O O O O O Hf O O Hf Hf O O Hf Hf O O O O O O O O O Hf Hf O O O Hf O Hf Hf O O La O O P La O La O O La O O O La La P O O O O", "tags": "0101000011100001110111100100111111100110000111000101011000111001111011102221111221112111112212221111212212212112212121122121211112111222112111121111111111111111111111", "positions_angstrom": [[4.026, 0.804, 6.112], [7.862, 3.604, 11.877], [7.85, 9.579, 5.266], [8.069, 6.338, 9.786], [6.425, 9.243, 6.024], [7.815, 1.216, 8.48], [9.622, 6.257, 5.941], [5.628, 2.714, 8.759], [5.097, 8.11, 11.067], [2.86, 2.626, 10.746], [10.146, 6.204, 11.4], [0.784, 2.546, 5.421], [5.471, 4.987, 5.472], [0.204, 5.222, 5.241], [9.85, 6.064, 7.56], [5.771, 7.607, 9.674], [6.903, 2.082, 9.548], [1.854, 9.764, 9.237], [6.724, 6.075, 7.533], [6.592, 6.32, 9.121], [10.442, 4.086, 9.514], [3.538, 3.926, 10.081], [10.502, 3.19, 10.843], [9.876, 7.841, 5.594], [8.093, 5.905, 5.432], [2.099, 0.156, 11.772], [2.8, 4.302, 5.36], [1.184, 4.244, 7.434], [8.548, 6.376, 11.339], [6.277, 1.222, 10.799], [1.294, 6.338, 9.326], [2.289, 1.828, 9.455], [6.205, 3.365, 12.324], [4.742, 4.042, 9.031], [5.73, 5.102, 9.694], [3.598, 0.368, 7.645], [8.024, 10.09, 8.389], [1.058, 6.77, 10.884], [4.786, 6.894, 12.136], [4.524, 2.376, 5.956], [1.084, 0.961, 5.724], [5.212, 10.276, 5.64], [9.383, 9.387, 5.836], [7.764, 9.232, 11.409], [9.979, 1.575, 10.942], [3.955, 2.045, 11.768], [1.238, 4.073, 5.822], [2.177, 0.593, 8.434], [4.113, 4.438, 7.613], [5.6, 1.042, 13.519], [6.049, 7.687, 5.625], [2.182, 6.084, 11.806], [2.629, 0.649, 5.244], [8.157, 9.465, 9.862], [5.542, 1.853, 12.158], [6.734, 9.429, 7.626], [9.28, 9.691, 7.441], [1.032, 0.646, 7.312], [7.816, 3.23, 10.255], [1.512, 3.161, 11.522], [3.689, 8.791, 10.756], [10.432, 10.447, 5.143], [4.257, 4.004, 6.056], [6.165, 9.188, 11.682], [9.612, 3.826, 12.01], [2.196, 9.448, 10.774], [10.389, 1.228, 13.458], [0.467, 5.274, 8.454], [3.324, 6.615, 12.899], [8.254, 7.813, 11.972], [1.063, 8.339, 11.124], [6.55, 6.152, 5.939], [5.239, 9.903, 23.844], [7.705, 8.484, 22.502], [2.689, 10.026, 23.958], [9.213, 9.89, 19.736], [0.901, 1.386, 17.93], [-0.126, 1.184, 21.905], [5.722, 1.365, 15.594], [10.212, 10.054, 24.0], [9.541, 1.48, 23.648], [0.494, 4.203, 17.963], [-0.059, 8.322, 21.9], [6.446, 10.364, 20.223], [9.308, 4.817, 23.515], [6.72, 8.424, 18.338], [7.741, 1.851, 15.706], [9.375, 7.469, 18.358], [5.894, 3.124, 19.597], [-0.018, 4.911, 21.897], [2.8, 6.684, 23.885], [7.729, 4.632, 22.331], [4.654, 1.527, 19.899], [0.304, 3.143, 23.794], [8.174, 6.509, 23.975], [6.46, 10.088, 22.274], [0.679, 2.99, 20.322], [3.284, 4.7, 18.051], [5.165, 5.074, 21.845], [2.079, 3.131, 17.517], [5.268, 1.428, 22.039], [5.101, 8.467, 19.674], [3.944, 8.366, 23.396], [1.634, 3.139, 22.268], [7.615, 10.279, 18.471], [2.456, 8.393, 21.982], [1.345, 10.09, 22.351], [8.248, 5.404, 16.652], [3.996, 1.18, 23.648], [0.145, 8.404, 19.694], [0.918, 6.56, 20.17], [9.366, 8.159, 23.552], [0.114, 6.569, 23.856], [5.137, 8.466, 21.743], [2.534, 4.931, 22.041], [6.899, 6.912, 20.471], [5.521, 1.87, 24.656], [-0.099, 1.169, 19.71], [5.941, 5.443, 18.181], [8.391, 3.089, 24.356], [6.67, 6.458, 22.458], [-0.047, 4.814, 19.733], [7.779, 0.999, 22.927], [4.114, 8.294, 17.79], [4.063, 5.067, 23.55], [7.61, 6.555, 18.689], [0.78, 9.747, 15.522], [3.946, 10.118, 19.727], [4.193, 6.64, 19.69], [3.22, 3.144, 23.719], [1.091, 8.561, 17.941], [3.488, 3.076, 20.559], [8.755, 1.632, 18.572], [5.292, 6.896, 23.832], [2.474, 1.275, 22.127], [1.427, 6.594, 22.287], [4.556, 4.628, 19.966], [8.879, 9.81, 16.873], [5.752, 4.422, 24.336], [1.2, 10.128, 20.211], [10.204, 8.363, 16.501], [3.944, 0.345, 15.634], [4.28, 6.367, 17.468], [6.581, 2.937, 23.417], [5.406, 3.264, 15.761], [8.734, 7.351, 15.209], [2.8, 10.178, 17.672], [6.134, 0.93, 17.631], [1.57, 2.97, 15.564], [9.225, 5.935, 15.572], [9.877, 1.269, 15.996], [7.683, 5.258, 12.146], [5.838, 5.041, 14.349], [8.544, 4.862, 19.362], [2.818, 7.934, 13.616], [7.274, 3.298, 17.754], [3.428, 5.244, 13.758], [8.161, 2.086, 12.654], [9.289, 4.886, 14.46], [2.52, 10.171, 13.992], [1.112, 4.403, 13.944], [9.37, 1.177, 12.361], [0.212, 6.24, 15.97], [3.526, 1.879, 18.225], [8.722, 10.276, 12.242], [4.993, 6.45, 15.672]]}, "run_times": ["melt and quench of 2 cells with the learned potential PET-MAD, 64 runs (166 atoms): 2,518 to 6,995 s each on 4 vCPUs (AMD EPYC, Intel Xeon).", "r²SCAN relaxation, 128 runs (166 atoms): 120 to 967 s each on 16 vCPUs (AMD EPYC, Intel Xeon).", "HSE06 single point, 4 runs (166 atoms): 465 to 1,938 s each on 16 vCPUs (AMD EPYC, Intel Xeon)."]}